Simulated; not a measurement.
{"formula": "Gd3AsS5Cl2", "space_group": "Cc", "property": "electric field gradients and quadrupole couplings", "method": {"name": "r²SCAN", "program": "dft", "known_error": "In our tests on 74 crystals, none a known magnet or with a U, 83 quadrupole couplings lay typically 10% from the measured ones, but small ones can be far off, and in four salts with nearly degenerate d orbitals Fe's Mössbauer splittings were mostly 1.6 to 3 times too large."}, "notes": ["The gradients are for atoms at rest. Vzz is the tensor's principal value of largest size. A coupling is the size of eQVzz/h, for the isotope's tabulated quadrupole moment Q (Stone, IAEA, INDC(NDS)-0833, 2021). A site's number counts its element's sites in the structure's order.", "Spin–orbit coupling is left out, which can move the gradients at and beside Gd. In our tests it moved some heavy elements' by next to nothing, and Bi's in Bi₂Se₃ by over half.", "The gradient at Gd1, Gd2 and Gd3 is less sure than the known error says: in our tests on three metals, Gd's was 0.4 to 1.6 times the measured one.", "The gradients are those of the magnetic state, whose order, uneven filling of the orbitals or slight distortion can give a site a gradient or an asymmetry that the structure's symmetry forbids. Where it makes a site's atoms differ, the largest is given. An NQR line leaves out the hyperfine field of that order, which would split it.", "The remaining notes are on the crystal's structure and ground state.", "The gap in r²SCAN is typically 20 to 30% too narrow, by our tests.", "r²SCAN can choose the wrong magnetic order, or give one to a crystal that really has none."], "caution": "Some of these results are doubtful; see the notes after them.", "structure": {"cell": {"a": 21.68, "b": 6.779, "c": 6.891, "beta": 98.78}, "sites": [["Gd", "4a", 0, 0.2013, 0], ["Gd", "4a", 0.1538, 0.2052, 0.6499], ["Gd", "4a", 0.3007, 0.2093, 0.1302], ["As", "4a", 0.4549, 0.189, 0.9381], ["S", "4a", 0.0324, 0.4273, 0.6679], ["S", "4a", 0.0739, 0.0551, 0.3302], ["S", "4a", 0.2299, 0.0572, 0.3924], ["S", "4a", 0.3858, 0.057, 0.4685], ["S", "4a", 0.4198, 0.4187, 0.1332], ["Cl", "4a", 0.1628, 0.3996, 0.0079], ["Cl", "4a", 0.2878, 0.402, 0.7709]], "relaxed_in": "r²SCAN", "starting_structure": "a guess, made by putting other elements into another crystal's structure, and relaxing or resizing it with learned potentials"}, "values": {"sites": {"Gd1": {"Vzz_1e21_V_per_m2": 7.32, "asymmetry": 0.09, "isotope": "155Gd", "quadrupole_coupling_size_MHz": 225, "highest_NQR_line_MHz": 113}, "Gd2": {"Vzz_1e21_V_per_m2": -7.18, "asymmetry": 0.99, "isotope": "155Gd", "quadrupole_coupling_size_MHz": 221, "highest_NQR_line_MHz": 127}, "Gd3": {"Vzz_1e21_V_per_m2": 9.72, "asymmetry": 0.5, "isotope": "155Gd", "quadrupole_coupling_size_MHz": 299, "highest_NQR_line_MHz": 155}, "As": {"Vzz_1e21_V_per_m2": -16.6, "asymmetry": 0.07, "isotope": "75As", "quadrupole_coupling_size_MHz": 125, "highest_NQR_line_MHz": 62.5}, "S1": {"Vzz_1e21_V_per_m2": 15.3, "asymmetry": 0.09, "isotope": "33S", "quadrupole_coupling_size_MHz": 25.7, "highest_NQR_line_MHz": 12.9}, "S2": {"Vzz_1e21_V_per_m2": 1.53, "asymmetry": 0.78, "isotope": "33S", "quadrupole_coupling_size_MHz": 2.57, "highest_NQR_line_MHz": 1.41}, "S3": {"Vzz_1e21_V_per_m2": -1.06, "asymmetry": 0.36, "isotope": "33S", "quadrupole_coupling_size_MHz": 1.78, "highest_NQR_line_MHz": 0.907}, "S4": {"Vzz_1e21_V_per_m2": 15.4, "asymmetry": 0.36, "isotope": "33S", "quadrupole_coupling_size_MHz": 25.8, "highest_NQR_line_MHz": 13.2}, "S5": {"Vzz_1e21_V_per_m2": 14.9, "asymmetry": 0.29, "isotope": "33S", "quadrupole_coupling_size_MHz": 25.0, "highest_NQR_line_MHz": 12.7}, "Cl1": {"Vzz_1e21_V_per_m2": 5.5, "asymmetry": 0.77, "Vzz_axis": "at 29° to its shortest bond (to Gd)", "isotope": "35Cl", "quadrupole_coupling_size_MHz": 10.9, "highest_NQR_line_MHz": 5.94}, "Cl2": {"Vzz_1e21_V_per_m2": 6.09, "asymmetry": 0.68, "Vzz_axis": "at 31° to its shortest bond (to Gd)", "isotope": "35Cl", "quadrupole_coupling_size_MHz": 12.0, "highest_NQR_line_MHz": 6.46}}}, "ground_state": {"method": "r²SCAN", "program": "dft", "energy_above_hull_meV_per_atom": 0, "magnetic_order": "ferrimagnetic", "kind_of_order_is_decided_in_this_method": false}, "notes_on_the_results": {"notes": ["By Löwdin's projections, Cl1's p orbital along the axis of Vzz holds 1.76 electrons, and the two across it 1.86 each on average; Cl2's p orbital along the axis of Vzz holds 1.75 electrons, and the two across it 1.86 each on average. These counts move charge from anions to cations, so they compare only between sites with like neighbours, and to about 0.03 electron. In our tests an imbalance of under 0.2 electron followed the gradient poorly.", "Where the asymmetry is near 1, Vzz's sign and axis say little.", "The remaining notes are on the crystal's structure and ground state.", "The magnetic order is undecided, since the lowest states are too close to rank with confidence."]}, "run_times": {"this_property": ["r²SCAN single point with electric field gradients (22 atoms, 100 k-points, spin-polarised): 2.1 min on 16 vCPUs (Intel Xeon).", "r²SCAN single point (22 atoms, 100 k-points, spin-polarised): 4.2 min on 16 vCPUs (Intel Xeon).", "Together these used 1.7 vCPU-hours."]}}